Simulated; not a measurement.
{"formula": "CsZnMnF6", "space_group": "Imma", "property": "effective masses", "method": {"name": "r²SCAN+U without spin–orbit coupling or phonons, as the bare bands' conductivity masses, averaged over each edge's carriers at 300 K", "program": "The DFT code and BoltzTraP2 26.3.1"}, "notes": ["A carrier's mass is the harmonic mean over directions.", "The distance to the next band is the least at one k-point, among the states within 0.1 eV of the edge.", "The moments are held in their order, which a real crystal may have lost at 300 K. Another order, even of nearly the same energy, can halve or double a heavy mass.", "Values are capped at 50 mₑ. A heavier mass is only rough, and the interpolation's noise can make it far too light.", "These masses can depend strongly on the U, and with the same U two codes differed by a quarter in one of our tests. Real carriers in such a crystal may hop as small polarons, which are left out.", "The remaining notes are on the crystal's structure and ground state.", "In our tests on five chlorides and bromides, the gap in r²SCAN with a U was up to 1.5 eV too narrow. We have tested no fluoride, whose gap may be several eV too narrow.", "r²SCAN+U can choose the wrong magnetic order, or give one to a crystal that really has none."], "caution": "Some of these results are doubtful; see the notes after them.", "structure": {"cell": {"a": 7.166, "b": 7.692, "c": 10.259}, "sites": [["Cs", "4e", 0, 0.25, 0.6214], ["Zn", "4c", 0.25, 0.25, 0.25], ["Mn", "4a", 0, 0, 0], ["F", "4e", 0, 0.25, 0.3238], ["F", "4e", 0, 0.25, 0.9216], ["F", "16j", 0.1872, 0.0563, 0.1198]], "relaxed_in": "r²SCAN+U (U = 1.7 eV on Mn)", "starting_structure": "a calculated one from the Alexandria database"}, "values": {"electron_mass_mₑ": 7.2, "electron_masses_by_direction_mₑ": {"along c": 3.2, "along a": 9.6, "along b": "over 50"}, "electron_density_of_states_mass_mₑ": 10, "effective_density_of_conduction_states_at_300_K_per_cm3": 8.4e+20, "distance_to_the_next_conduction_band_of_its_spin_eV": 0.0, "hole_mass_mₑ": 7.9, "hole_masses_by_direction_mₑ": {"along b": 4.1, "along c": 12, "along a": 20}, "hole_density_of_states_mass_mₑ": 9.5, "effective_density_of_valence_states_at_300_K_per_cm3": 7.3e+20, "distance_to_the_next_valence_band_of_its_spin_eV": 0.0}, "ground_state": {"method": "r²SCAN+U", "program": "dft", "energy_above_hull_meV_per_atom": 2, "magnetic_order": "antiferromagnetic"}, "notes_on_the_results": {"notes": ["Electrons: 3.20 mₑ along c, 9.57 along a and over 1200 along b, with a harmonic mean of 7.18. Their density-of-states mass, with all bands and valleys, is 10.4 mₑ. At the edge's own wavevector, the next band of its spin lies 0.29 eV higher. Among the states within 0.1 eV of the edge, that vertical distance falls to zero.", "The gap of these bands, 1.76 eV, is well under HSE06's, 3.58, but HSE06 can overstate the gaps of such compounds, so either may be the nearer.", "The magnetic cell is twice as large as the crystal's primitive cell. That folds the bands, so the next band can be the same one, brought from another wavevector."], "on_the_method": {"known_error": "We have no test on magnets or on bands as narrow as its electrons' and holes', whose masses depend strongly on the functional and the U, and whose real carriers often hop as small polarons."}}, "run_times": {"this_property": ["r²SCAN+U single point with band energies, 6 runs (36 atoms, 72 k-points, spin-polarised): from 25 s (bands at 26 k-points) to 3.0 min (bands at 158 k-points) on 16 vCPUs, summing to 10 min.", "BoltzTraP2, band interpolation and Boltzmann transport (36 atoms, 8 bands, 312 irreducible k-points): 4 s on 4 vCPUs (AMD EPYC).", "Together these used 2.7 vCPU-hours."]}}